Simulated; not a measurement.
{"formula": "Cs2Mo15S19", "space_group": "R-3c", "property": "Bader charges", "method": {"name": "r²SCAN, with Bader's analysis of the density", "program": "our DFT code", "known_error": "In our tests on over 100 crystals, our DFT code's and VASP's mean charges of an element differed by 0.01 e in the median, and by about 0.3 e at most, in perchlorates, where our DFT code's match a calculation with all the electrons."}, "notes": ["Sites are numbered by element in the order of the structure's list, and are given only where an element's atoms differ by 0.05 e or more.", "A Bader charge is not an oxidation state: in a salt it's usually smaller, and in an alloy it also counts how the atoms share the space.", "Our own script averages the atoms' charges, and gives any maximum of the density on a bond between two like atoms of a non-metal or metalloid to those atoms.", "Electrons between the atoms, as in an electride, count as an atom's unless the density has a maximum there."], "caution": "The crystal's structure or ground state is in some doubt; see the notes after the results.", "structure": {"cell": {"a": 9.579, "c": 56.645}, "sites": [["Cs", "12c", 0, 0, 0.1139], ["Mo", "18e", 0.162, 0, 0.25], ["Mo", "36f", 0.0049, 0.1619, 0.7099], ["Mo", "36f", 0.0158, 0.1679, 0.9799], ["S", "12c", 0, 0, 0.0529], ["S", "12c", 0, 0, 0.177], ["S", "18e", 0.7027, 0, 0.25], ["S", "36f", 0.0118, 0.2996, 0.2861], ["S", "36f", 0.0236, 0.3842, 0.6833]], "relaxed_in": "r²SCAN", "starting_structure": "a measured one from the Crystallography Open Database"}, "values": {"mean_charges_e": {"Cs": 0.85, "Mo": 1.02, "S": -0.89}, "charges_of_unlike_sites_e": {"Mo1": 0.86, "Mo2": 1.03, "Mo3": 1.07, "S1": -0.79, "S2": -0.79, "S3": -0.92, "S4": -0.94, "S5": -0.9}, "mean_basin_volumes_Å3": {"Cs": 34.6, "Mo": 13.5, "S": 25.2}}, "ground_state": {"method": "r²SCAN", "program": "our DFT code", "energy_above_hull_meV_per_atom": 19, "magnetic_order": "antiferromagnetic", "kind_of_order_is_decided_in_this_method": false}, "notes_on_the_results": {"notes": ["The remaining notes are on the crystal's structure and ground state.", "The magnetic order is undecided, since the lowest states are too close to rank with confidence. DFT often gives a metal weak moments that the real one lacks, so this one's may not be real."]}, "run_times": {"this_property": ["Our DFT code, r²SCAN single point with Bader charges (144 atoms, 64 k-points, spin-polarised): 2.3 h on 32 vCPUs (Intel Xeon)."]}}